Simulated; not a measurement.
{"formula": "BaIrSi", "space_group": "P4/nmm", "property": "relaxed structure and formation energy", "method": {"name": "r²SCAN+rVV10", "program": "dft", "known_error": "On layered crystals in our tests, it missed measured formation enthalpies by 0.08 eV per atom and volumes by 1.9% on average. Its competing phases and elements may have used any of our builds. Put on one zero, their energies agreed within 0.13 meV per atom in nine of ten, but about one magnetic run in fifty ended in another state."}, "notes": ["A learned potential took the relaxation's first steps, and DFT finished it. No distortion of lower symmetry was looked for, except any that an order of spins or orbitals brings, so the crystal may be unstable against one.", "In our tests the cohesive energies of 22 transition metals missed by 0.4 eV per atom on average, and a compound carries its elements' errors in proportion.", "The states at the Fermi level are averaged over about 0.1 eV.", "The formation energy is relative to bcc Ba, fcc Ir and diamond Si."], "structure": {"origin_choice": 2, "cell": {"a": 4.112, "c": 9.768}, "sites": [["Ba", "2c", 0.25, 0.25, 0.2941], ["Ir", "2a", 0.75, 0.25, 0], ["Si", "2c", 0.25, 0.25, 0.8764]], "relaxed_in": "r²SCAN+rVV10", "before_relaxation": {"source": "a calculated one from the Open Quantum Materials Database", "space_group": "P4/nmm", "origin_choice": 2, "cell": {"a": 4.145, "c": 9.877}, "sites": [["Ba", "2c", 0.25, 0.25, 0.2943], ["Ir", "2a", 0.75, 0.25, 0], ["Si", "2c", 0.25, 0.25, 0.8758]]}}, "values": {"formation_energy_eV_per_atom": -0.814, "energy_above_hull_meV_per_atom": 0, "cohesive_energy_eV_per_atom": 5.69, "band_gap_eV": 0.0, "states_at_fermi_level_per_eV_per_atom": 0.44, "unenhanced_sommerfeld_coefficient_mJ_per_K2_per_mol_of_atoms": 1.04, "density_g_per_cm3": 7.19, "volume_Å3_per_atom": 27.53, "magnetic_order": "antiferromagnetic", "kind_of_order_is_decided_in_this_method": true, "net_moment_μB_per_formula_unit": 0.0, "dimensions_of_bonding": 2, "is_polar": false, "nearest_neighbours_Å": {"Ir–Si": 2.38, "Ba–Si": 3.35}, "neighbours": {"Ba": "4 Si at 3.35 Å, 4 Ir at 3.53 Å and 4 Ba at 4.11 Å [1 more Si at 4.08 Å]", "Ir": "4 Si at 2.38 Å, 4 Ir at 2.91 Å and 4 Ba at 3.53 Å", "Si": "4 Ir at 2.38 Å and 4 Ba at 3.35 Å"}, "shortest_distances_of_other_pairs_Å": {"Si–Si": 3.78}, "lowest_mixture_of_other_formulas": [{"formula": "BaIr2Si2", "space_group": "P2_1/c", "share_of_atoms": 0.778, "formation_energy_eV_per_atom": -0.934, "structure_is_from": "the Materials Project"}, {"formula": "Ba6Ir", "space_group": "Pnma", "share_of_atoms": 0.156, "formation_energy_eV_per_atom": -0.159, "structure_is_from": "Alexandria"}, {"formula": "Ba2Si", "space_group": "Pnma", "share_of_atoms": 0.067, "formation_energy_eV_per_atom": -0.471, "structure_is_from": "the Materials Project"}], "energy_above_that_mixture_meV_per_atom": -31}, "notes_on_the_results": {"notes": ["The hull is built from a list of measured and predicted phases of these elements, in the same method. Most of those were relaxed by a learned potential and then loosely by DFT, which in a few left the potential's cell as it was. Unlike the crystal, the competing phases and elements weren't searched for opposed orders of spins that no one atom holds, which could lower some of them.", "The strongest bonds, judged by their lengths, form layers, and the shortest contact between those is Ba–Ba at 4.96 Å.", "Another structure of this formula, one from Alexandria in space group Cmce, lies 6 meV per atom above the crystal.", "The relaxed crystal is itself among the listed phases, one from OQMD.", "Each spin is spread over several atoms or lies between them. The spin density's absolute value adds up to 0.36 μB per formula unit, and the moments within atomic spheres, without their signs, to 0.05. The state that counts as parallel spins has a net moment of 0.35 μB per formula unit. DFT often gives a metal weak moments that the real one lacks, so this one's may not be real.", "Its bands and formation energy have no values with spin–orbit coupling, since the run with it ended with other moments than the run without, which may or may not be the coupling's doing. Those runs have no gap, with the coupling or without it."]}, "run_times": {"relaxation_and_ground_state": ["The learned potential PET-MAD, first guess at the structure, which DFT may not use (6 atoms): 11 s on 4 vCPUs (Intel Xeon).", "r²SCAN+rVV10 single point, 26 runs: from 10 s (6 atoms, 150 k-points, spin-polarised, light settings) to 2.6 min (12 atoms, 648 k-points, spin-polarised) on 4 vCPUs, summing to 16 min.", "r²SCAN+rVV10 single point, 2 runs (12 atoms, 108 k-points, spin-polarised, light settings): 14 to 31 s each on 16 vCPUs (AMD EPYC).", "r²SCAN+rVV10 relaxation, 3 runs (6 atoms): from 13 s (576 k-points, 6 steps) to 25 s (576 k-points, spin-polarised, 5 steps) on 16 vCPUs (AMD EPYC), summing to 53 s.", "r²SCAN+rVV10 relaxation, 2 runs: 21 s (6 atoms, 256 k-points, 6 steps) and 2.3 min (12 atoms, 288 k-points, spin-polarised, 4 steps) on 4 vCPUs.", "r²SCAN+rVV10 single point, 2 runs (12 atoms, spin-polarised, light settings): 91 s (98 k-points) and 99 s (64 k-points) on 4 vCPUs.", "r²SCAN+rVV10 single point with band energies (12 atoms, 288 k-points, bands at 96 k-points, spin-polarised): 2.5 min on 4 vCPUs (Intel Xeon).", "r²SCAN+rVV10 single point with density of states (12 atoms, 50 k-points, 400-point k-mesh for the density of states, spin-polarised): 74 s on 4 vCPUs (Intel Xeon).", "r²SCAN+rVV10+SOC single point with density of states (12 atoms, 50 k-points, 400-point k-mesh for the density of states): 13 min on 4 vCPUs (Intel Xeon).", "Together these used 3.0 vCPU-hours."]}}